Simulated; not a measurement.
{"series": "Zn(C2H5)2F* → Zn(C2H5)F* + C2H5*, on the clean faces of conductors", "what_changes": "the face", "about": "These values are gathered from the members' own records, and the series may have further members that aren't given here. A pair of members is compared in the methods that have both. The methods disagree on it if two put it in opposite orders, each by more than any stated margin, and it's otherwise too close to tell if one is within that margin. Signs are counted likewise. A percentage is null where the mean size is within the margin. Agreement between methods doesn't show that they're right.", "quantities": [{"quantity": "the reaction's energy, in eV", "methods_and_checks": ["Plane-wave PAW DFT. rev-vdW-DF2 made the structures and vibrations, from starts that learned potentials proposed, and r²SCAN+rVV10, optB88-vdW and RPBE are single points on those structures. optB88-vdW is close kin to rev-vdW-DF2, so their agreement shows little, and RPBE has no dispersion, so it binds large fragments too weakly. A star marks what is adsorbed. Each fragment is alone in its cell on a clean face, where a film that grows is crowded and rough. Energies are electronic, with no zero-point energy unless they say so. Against 9 binding energies of H, O and small molecules on Ru, Rh and Ir, derived from measurements, the mean absolute error was 0.33 eV (29% of the mean size) in rev-vdW-DF2, 0.49 (43%) in r²SCAN+rVV10, 0.33 (29%) in optB88-vdW and 0.29 (25%) in RPBE. In rev-vdW-DF2, all of them were too strong. RPBE's error is mostly that of NH₃ and two alkanes, which it binds too weakly or not at all. In rev-vdW-DF2, 7 differences between them of over 0.2 eV (0.61 on average) were 25% off, and 100% had the right sign. So rev-vdW-DF2 missed our pass mark (0.2 eV and 25%, with differences under 50% off and 85% right in sign). Trends between faces are barely tested. No measured case had a halogen, a precursor or a large ligand, or was on Mo or a compound. In all 26 whole reactions that were checked against tabulated enthalpies (of metal halides, carbonyls and RuO₄), all four methods put the way from the gaseous precursor to the film too far uphill, by a mean 1.6 to 1.9 eV a molecule (47% to 57% of the mean size). Their spread doesn't show this error, and how it's shared among the steps is unknown."], "members": [{"member": "Mo(110)", "rev-vdW-DF2": -0.64, "r²SCAN+rVV10": -0.67, "optB88-vdW": -0.52, "RPBE": -0.33}, {"member": "Ru(0001)", "rev-vdW-DF2": -0.53, "r²SCAN+rVV10": -0.31, "optB88-vdW": -0.54, "RPBE": -0.91}, {"member": "W(110)", "rev-vdW-DF2": -0.86, "r²SCAN+rVV10": -0.91, "optB88-vdW": -0.74, "RPBE": -0.95}], "agreement": {"margin": 0.05, "all methods but RPBE": {"on_each_member's_sign": {"agree": 3, "disagree": 0}, "on_each_pair's_order": {"agree": 2, "disagree": 0, "too_close_to_tell": 1}}, "all methods": {"on_each_member's_sign": {"agree": 3, "disagree": 0}, "on_each_pair's_order": {"agree": 1, "disagree": 1, "too_close_to_tell": 1}}, "r²SCAN+rVV10 against rev-vdW-DF2": {"on_each_member's_sign": {"agree": 3, "disagree": 0}, "on_each_pair's_order": {"agree": 3, "disagree": 0}, "mean_difference": 0.0467, "mean_absolute_difference_as_percent_of_the_mean_size": 14.8, "mean_absolute_difference_in_changes_between_members_as_percent_of_their_mean_size": 81.8}, "optB88-vdW against rev-vdW-DF2": {"on_each_member's_sign": {"agree": 3, "disagree": 0}, "on_each_pair's_order": {"agree": 2, "disagree": 0, "too_close_to_tell": 1}, "mean_difference": 0.0767, "mean_absolute_difference_as_percent_of_the_mean_size": 12.3, "mean_absolute_difference_in_changes_between_members_as_percent_of_their_mean_size": 39.4}, "RPBE against rev-vdW-DF2": {"on_each_member's_sign": {"agree": 3, "disagree": 0}, "on_each_pair's_order": {"agree": 1, "disagree": 1, "too_close_to_tell": 1}, "mean_difference": -0.0533, "mean_absolute_difference_as_percent_of_the_mean_size": 38.4, "mean_absolute_difference_in_changes_between_members_as_percent_of_their_mean_size": 209.1}}}, {"quantity": "the barrier, as the rise from the reactants to the highest of them, the top and the products, in eV", "methods_and_checks": ["Plane-wave PAW DFT. rev-vdW-DF2 made the structures and vibrations, from starts that learned potentials proposed, and r²SCAN+rVV10, optB88-vdW and RPBE are single points on those structures. optB88-vdW is close kin to rev-vdW-DF2, so their agreement shows little, and RPBE has no dispersion, so it binds large fragments too weakly. A star marks what is adsorbed. Each fragment is alone in its cell on a clean face, where a film that grows is crowded and rough. Energies are electronic, with no zero-point energy unless they say so. Against 15 barriers of small molecules on Ru, Rh, Ir and NiAl, derived from measurements (three are those of functionals that match molecular beams, one of them RPBE), the mean absolute error was 0.41 eV (46% of the mean size) in rev-vdW-DF2, 0.50 (55%) in r²SCAN+rVV10, 0.35 (39%) in optB88-vdW and 0.16 (18%) in RPBE. On average rev-vdW-DF2 put the 7 from the gas 0.56 eV (77%) too low, the 5 splittings on the surface 0.29 eV (31%) too low and the 3 recombinations 0.28 eV (22%) too high. In rev-vdW-DF2, 29 differences between them of over 0.2 eV (0.87 on average) were 58% off, and 86% had the right sign. So rev-vdW-DF2 missed our pass mark (0.2 eV and 25%, with differences under 50% off and 85% right in sign). RPBE met it. Trends between faces are barely tested. No measured case had a halogen, a precursor or a large ligand, or was on Mo or a silicide. In all 26 whole reactions that were checked against tabulated enthalpies (of metal halides, carbonyls and RuO₄), all four methods put the way from the gaseous precursor to the film too far uphill, by a mean 1.6 to 1.9 eV a molecule (47% to 57% of the mean size). Their spread doesn't show this error, and how it's shared among the steps is unknown."], "members": [{"member": "Mo(110)", "note": "On the lowest proposed path DFT couldn't converge this step's saddle, so the barrier is only an estimate, which may be too high or too low. ", "rev-vdW-DF2": 0.12, "r²SCAN+rVV10": 0.08, "optB88-vdW": 0.13, "RPBE": 0.12}, {"member": "Ru(0001)", "rev-vdW-DF2": 0.03, "r²SCAN+rVV10": 0.06, "optB88-vdW": 0.01, "RPBE": 0.0}, {"member": "W(110)", "rev-vdW-DF2": 0.07, "r²SCAN+rVV10": 0.09, "optB88-vdW": 0.05, "RPBE": 0.01}], "agreement": {"margin": 0.05, "all methods but RPBE": {"on_each_member's_sign": {"agree": 1, "disagree": 0, "too_close_to_tell": 2}, "on_each_pair's_order": {"agree": 0, "disagree": 0, "too_close_to_tell": 3}}, "all methods": {"on_each_member's_sign": {"agree": 1, "disagree": 0, "too_close_to_tell": 2}, "on_each_pair's_order": {"agree": 0, "disagree": 0, "too_close_to_tell": 3}}, "r²SCAN+rVV10 against rev-vdW-DF2": {"on_each_member's_sign": {"agree": 2, "disagree": 0, "too_close_to_tell": 1}, "on_each_pair's_order": {"agree": 0, "disagree": 0, "too_close_to_tell": 3}, "mean_difference": 0.00333, "mean_absolute_difference_as_percent_of_the_mean_size": 40.9, "mean_absolute_difference_in_changes_between_members_as_percent_of_their_mean_size": 77.8}, "optB88-vdW against rev-vdW-DF2": {"on_each_member's_sign": {"agree": 1, "disagree": 0, "too_close_to_tell": 2}, "on_each_pair's_order": {"agree": 1, "disagree": 0, "too_close_to_tell": 2}, "mean_difference": -0.01, "mean_absolute_difference_as_percent_of_the_mean_size": 22.7, "mean_absolute_difference_in_changes_between_members_as_percent_of_their_mean_size": 33.3}, "RPBE against rev-vdW-DF2": {"on_each_member's_sign": {"agree": 1, "disagree": 0, "too_close_to_tell": 2}, "on_each_pair's_order": {"agree": 1, "disagree": 0, "too_close_to_tell": 2}, "mean_difference": -0.03, "mean_absolute_difference_as_percent_of_the_mean_size": 40.9, "mean_absolute_difference_in_changes_between_members_as_percent_of_their_mean_size": 66.7}}}]}